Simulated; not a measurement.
{"formula": "Se", "space_group": "P3_121", "property": "Seebeck coefficient against doping and temperature", "of": {"carriers": "electrons"}, "method": {"name": "Boltzmann equation at a constant relaxation time, on r²SCAN's bands with spin–orbit coupling and without rVV10", "program": "The DFT code and BoltzTraP2 26.3.1"}, "notes": ["BoltzTraP2 interpolated the bands from 582 k-points that symmetry leaves distinct, and misses further points near the edges by about 1 meV.", "Each mass is that of one parabolic band with as many electrons and the same conductivity or Seebeck coefficient. Those are of the electrons alone, and count the undoped crystal's own among them.", "The values without an axis are for grains of all orientations side by side.", "While one sign of carrier conducts, the coefficient depends on how the relaxation time changes with energy, and not on its length. The second set of values has scattering in proportion to the density of states, which in doped crystals missed measurements by more, nearly always falling short, and sometimes had the wrong sign.", "Doping only moves the Fermi level in the static crystal's bands, which is crude at 10²¹ per cm³. Phonon drag and polarons are left out, and whether the crystal can be so doped or so heated isn't calculated."], "caution": "Some of these results are doubtful; see the notes after them.", "structure": {"cell": {"a": 4.299, "c": 5.036}, "sites": [["Se", "3a", 0.2282, 0, "1/3"]], "relaxed_in": "r²SCAN+rVV10", "starting_structure": "a measured one from the Crystallography Open Database"}, "values": {"net_doping_per_cm3": [1e+18, 1e+19, 1e+20, 1e+21], "seebeck_coefficient_microvolt_per_K": {"300 K": [-371, -185, -63, -48], "600 K": [-479, -287, -137, -96], "900 K": [-530, -385, -219, -136]}, "seebeck_coefficient_with_scattering_by_density_of_states_microvolt_per_K": {"300 K": [-313, -132, -14, 26], "600 K": [-403, -210, -45, 41], "900 K": [-463, -275, -95, 27]}, "seebeck_coefficient_by_axis_microvolt_per_K": {"a": {"300 K": [-367, -181, -60, -48], "600 K": [-474, -282, -134, -96], "900 K": [-526, -380, -216, -136]}, "c": {"300 K": [-374, -188, -65, -48], "600 K": [-484, -291, -140, -97], "900 K": [-533, -388, -221, -135]}}, "conductivity_over_relaxation_time_1e18_per_ohm_m_s": {"300 K": [0.11, 1.1, 8.8, 40], "600 K": [0.096, 0.93, 7.6, 38], "900 K": [0.075, 0.69, 5.9, 34]}, "conductivity_over_relaxation_time_by_axis_1e18_per_ohm_m_s": {"a": {"300 K": [0.083, 0.79, 5.9, 27], "600 K": [0.067, 0.65, 5.1, 25], "900 K": [0.051, 0.47, 4.0, 23]}, "c": {"300 K": [0.18, 1.7, 15, 67], "600 K": [0.15, 1.5, 13, 64], "900 K": [0.12, 1.1, 9.8, 58]}}, "undoped_seebeck_coefficient_microvolt_per_K": {"600 K": -155, "900 K": -25}, "undoped_seebeck_coefficient_with_scattering_by_density_of_states_microvolt_per_K": {"600 K": -816, "900 K": -507}, "undoped_seebeck_coefficient_by_axis_microvolt_per_K": {"a": {"600 K": -169, "900 K": -28}, "c": {"600 K": -144, "900 K": -23}}, "undoped_conductivity_over_relaxation_time_1e18_per_ohm_m_s": {"600 K": 0.00051, "900 K": 0.026}, "undoped_conductivity_over_relaxation_time_by_axis_1e18_per_ohm_m_s": {"a": {"600 K": 0.00035, "900 K": 0.017}, "c": {"600 K": 0.00082, "900 K": 0.042}}, "undoped_carriers_of_each_sign_per_cm3": {"600 K": 3300000000000000.0, "900 K": 2e+17}, "fermi_level_above_the_conduction_band_bottom_eV": {"300 K": [-0.05, 0.03, 0.17, 0.39], "600 K": [-0.16, -0.03, 0.14, 0.36], "900 K": [-0.31, -0.13, 0.07, 0.32]}, "conductivity_mass_in_electron_masses": {"300 K": [0.25, 0.25, 0.32, 0.7], "600 K": [0.29, 0.3, 0.37, 0.74], "900 K": [0.4, 0.41, 0.48, 0.82]}, "seebeck_mass_in_electron_masses": {"300 K": [0.38, 0.39, 0.46, 1.6], "600 K": [0.45, 0.46, 0.58, 1.7], "900 K": [0.65, 0.67, 0.81, 1.8]}, "highest_power_factor_over_relaxation_time_1e10_W_per_m_K2_s": {"300 K": 9.5, "600 K": 35, "900 K": 64}, "doping_at_that_power_factor_per_cm3": {"300 K": 1e+21, "600 K": 1e+21, "900 K": 1e+21}, "seebeck_coefficient_at_that_power_factor_microvolt_per_K": {"300 K": -48, "600 K": -96, "900 K": -136}, "with_a_coefficient_of_at_least_100_microvolt_per_K": {"highest_power_factor_over_relaxation_time_1e10_W_per_m_K2_s": {"300 K": 4.0, "600 K": 28}, "doping_at_that_power_factor_per_cm3": {"300 K": 2e+19, "600 K": 6e+20}, "seebeck_coefficient_at_that_power_factor_microvolt_per_K": {"300 K": -135, "600 K": -100}}, "gap_of_these_bands_eV": 1.06}, "ground_state": {"method": "r²SCAN+rVV10", "program": "dft", "energy_above_hull_meV_per_atom": 0, "magnetic_order": "none"}, "notes_on_the_results": {"notes": ["The undoped crystal's own electrons and holes change the coefficient by 10 μV/K or more up to 10¹⁸ per cm³ at 900 K, and the second set's often at heavier doping and lower temperature too. Those values hang on the gap, and on giving electrons and holes the same relaxation time. r²SCAN usually makes a gap too narrow. HSE06 gives these bands a gap of 1.54 eV.", "The bands have a gap of 1.06 eV, against a gap of 1.08 eV without spin–orbit coupling.", "Within 0.3 eV of their bottom, the conduction bands have minima at H (2 valleys) and at A (one valley, 0.25 eV higher). Valleys with a barrier of under 15 meV between them count as one.", "The undoped values hang on the gap, and the coefficient above all on the assumption that electrons and holes have the same relaxation time. At 600 K they hold only for a perfect crystal, since a real one's defects can outnumber so few carriers. At 600 K the coefficient can be tens of μV/K off, since the sums count no state over 18 kT from the Fermi level. At 300 K the gap is too wide for the sums to give them.", "The highest power factor is sought among the dopings of 10¹⁷ to 10²¹ per cm³ that give the coefficient the carriers' own sign, and leave the Fermi level within 0.5 eV of the gap. At 300, 600 and 900 K it is still rising at one of those limits. At 300 and 600 K its coefficient is under 100 μV/K in size, so the carriers' own conduction of heat would leave a poor thermoelectric.", "The remaining notes are on the crystal's structure and ground state.", "At its size, the gap in r²SCAN+rVV10 is typically 20 to 40% too narrow, by our tests, and can be under half the real one."], "on_the_method": {"known_error": "In our only tests with gaps over 1 eV in r²SCAN, on three oxides and TiCoSb, whose gaps reach 2.2 eV, it fell short of all 14 measured coefficients, typically by a third."}}, "run_times": {"this_property": ["r²SCAN single point, 2 runs (3 atoms): 6 s (135 k-points) and 7 s (486 k-points) on 4 vCPUs (AMD EPYC).", "r²SCAN single point with band energies, 5 runs (3 atoms, 135 k-points): from 5 s (bands at 32 k-points) to 8 s (bands at 106 k-points) on 4 vCPUs (AMD EPYC), summing to 33 s.", "r²SCAN+SOC single point with band energies, 2 runs (3 atoms, 135 k-points): 24 s (bands at 132 k-points) and 33 s (bands at 62 k-points) on 4 vCPUs.", "r²SCAN+SOC single point with band energies, 2 runs (3 atoms, 135 k-points): 9 s (bands at 155 k-points) and 16 s (bands at 265 k-points) on 16 vCPUs (AMD EPYC).", "BoltzTraP2, band interpolation and Boltzmann transport (3 atoms, 12 bands, 582 irreducible k-points): 47 s on 4 vCPUs (AMD EPYC).", "BoltzTraP2, band interpolation and search for valleys (3 atoms, 12 bands, 582 irreducible k-points): 34 s on 4 vCPUs (Intel Xeon).", "Together these used 19 vCPU-minutes."]}}